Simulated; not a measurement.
{"formula": "PbSb2O6", "space_group": "P-31m", "property": "Seebeck coefficient against doping and temperature", "of": {"carriers": "holes"}, "method": {"name": "Boltzmann equation at a constant relaxation time, on r²SCAN's bands with spin–orbit coupling", "program": "The DFT code and BoltzTraP2 26.3.1", "known_error": "In our only tests with gaps over 1 eV in r²SCAN, on three oxides and TiCoSb, whose gaps reach 2.2 eV, it fell short of all 14 measured coefficients, typically by a third."}, "notes": ["BoltzTraP2 interpolated the bands from 142 k-points that symmetry leaves distinct, and misses further points near the edges by about 1 meV.", "Each mass is that of one parabolic band with as many holes and the same conductivity or Seebeck coefficient.", "The values without an axis are for grains of all orientations side by side.", "While one sign of carrier conducts, the coefficient depends on how the relaxation time changes with energy, and not on its length. The second set of values has scattering in proportion to the density of states, which in doped crystals missed measurements by more, nearly always falling short, and sometimes had the wrong sign.", "Doping only moves the Fermi level in the static crystal's bands, which is crude at 10²¹ per cm³. Phonon drag and polarons are left out, and whether the crystal can be so doped or so heated isn't calculated.", "The remaining notes are on the crystal's structure and ground state.", "The gap in r²SCAN is typically 20 to 30% too narrow, by our tests.", "With spin–orbit coupling a gap in r²SCAN is usually too narrow, so it needn't be nearer the real one than the gap without."], "caution": "Some of these results are doubtful; see the notes after them.", "values": {"net_doping_per_cm3": [1e+18, 1e+19, 1e+20, 1e+21], "seebeck_coefficient_microvolt_per_K": {"300 K": [510, 315, 138, 46], "600 K": [610, 412, 224, 96], "900 K": [679, 481, 289, 136]}, "seebeck_coefficient_with_scattering_by_density_of_states_microvolt_per_K": {"300 K": [455, 262, 94, 4], "600 K": [546, 348, 161, 23], "900 K": [600, 403, 210, 54]}, "seebeck_coefficient_by_axis_microvolt_per_K": {"a": {"300 K": [510, 315, 138, 46], "600 K": [610, 412, 224, 95], "900 K": [678, 480, 288, 134]}, "c": {"300 K": [510, 315, 138, 46], "600 K": [610, 412, 224, 97], "900 K": [679, 481, 289, 137]}}, "conductivity_over_relaxation_time_1e18_per_ohm_m_s": {"300 K": [0.039, 0.39, 3.7, 29], "600 K": [0.035, 0.35, 3.4, 28], "900 K": [0.032, 0.32, 3.1, 26]}, "conductivity_over_relaxation_time_by_axis_1e18_per_ohm_m_s": {"a": {"300 K": [0.031, 0.31, 2.9, 23], "600 K": [0.028, 0.28, 2.7, 22], "900 K": [0.025, 0.25, 2.5, 21]}, "c": {"300 K": [0.055, 0.55, 5.3, 41], "600 K": [0.05, 0.5, 4.9, 40], "900 K": [0.045, 0.45, 4.4, 38]}}, "fermi_level_below_the_valence_band_top_eV": {"300 K": [-0.09, -0.03, 0.06, 0.26], "600 K": [-0.24, -0.12, 0.02, 0.24], "900 K": [-0.41, -0.23, -0.04, 0.21]}, "conductivity_mass_in_electron_masses": {"300 K": [0.73, 0.73, 0.76, 0.96], "600 K": [0.8, 0.8, 0.82, 1.0], "900 K": [0.89, 0.89, 0.91, 1.1]}, "seebeck_mass_in_electron_masses": {"300 K": [1.1, 1.1, 1.2, 1.5], "600 K": [1.2, 1.2, 1.3, 1.7], "900 K": [1.4, 1.4, 1.4, 1.8]}, "highest_power_factor_over_relaxation_time_1e10_W_per_m_K2_s": {"300 K": 7.1, "600 K": 26, "900 K": 49}, "doping_at_that_power_factor_per_cm3": {"300 K": 1e+20, "600 K": 1e+21, "900 K": 1e+21}, "seebeck_coefficient_at_that_power_factor_microvolt_per_K": {"300 K": 131, "600 K": 96, "900 K": 136}, "with_a_coefficient_of_at_least_100_microvolt_per_K": {"highest_power_factor_over_relaxation_time_1e10_W_per_m_K2_s": {"600 K": 25}, "doping_at_that_power_factor_per_cm3": {"600 K": 9e+20}, "seebeck_coefficient_at_that_power_factor_microvolt_per_K": {"600 K": 100}}, "gap_of_these_bands_eV": 2.5}, "structure": {"cell": {"a": 5.318, "c": 5.409}, "sites": [["Pb", "1a", 0, 0, 0], ["Sb", "2d", "1/3", "2/3", 0.5], ["O", "6k", 0.3792, 0, 0.2959]], "relaxed_in": "r²SCAN", "starting_structure": "a measured one from the Crystallography Open Database"}, "ground_state": {"method": "r²SCAN", "program": "dft", "energy_above_hull_meV_per_atom": 0, "magnetic_order": "none"}, "notes_on_the_results": {"notes": ["The bands have a gap of 2.50 eV, against a gap of 2.61 eV without spin–orbit coupling.", "Within 0.3 eV of their top, the valence bands have maxima at a point near k = (0.33, 0.33, 0.17) (2 valleys). Here k is in the reciprocal axes of the conventional cell. Valleys with a barrier of under 15 meV between them count as one.", "The highest power factor is sought among the dopings of 10¹⁷ to 10²¹ per cm³ that give the coefficient the carriers' own sign, and leave the Fermi level within 0.5 eV of the gap. At 600 and 900 K it is still rising at one of those limits. At 600 K its coefficient is under 100 μV/K in size, so the carriers' own conduction of heat would leave a poor thermoelectric."]}, "run_times": {"this_property": ["r²SCAN+SOC single point with band energies, 2 runs (9 atoms, 81 k-points): 9 s (bands at 44 k-points) and 11 s (bands at 121 k-points) on 16 vCPUs (AMD EPYC).", "r²SCAN+SOC single point with band energies (9 atoms, 81 k-points, bands at 17 k-points): 14 s on 4 vCPUs (AMD EPYC).", "BoltzTraP2, band interpolation and Boltzmann transport (9 atoms, 2 bands, 142 irreducible k-points): 4 s on 4 vCPUs (AMD EPYC).", "BoltzTraP2, band interpolation and search for valleys (9 atoms, 2 bands, 142 irreducible k-points): 3 s on 4 vCPUs (AMD EPYC).", "Together these used 6.7 vCPU-minutes."]}}